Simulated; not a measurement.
{"formula": "Pt2InBi2", "space_group": "P2_1/m", "property": "electric field gradients and quadrupole couplings", "method": {"name": "r²SCAN", "program": "dft", "known_error": "These runs use's own PAW data, which differ from the ground state's."}, "notes": ["Spin–orbit coupling is left out, which can move the gradients at and beside Pt, In and Bi. In our tests it moved some heavy elements' by next to nothing, and Bi's in Bi₂Se₃ by over half."], "caution": "Some of these results are doubtful; see the notes after them.", "structure": {"cell": {"a": 6.931, "b": 4.049, "c": 9.048, "beta": 99}, "sites": [["Pt", "2e", 0.2777, 0.25, 0.506], ["Pt", "2e", 0.1587, 0.25, 0.1875], ["In", "2e", 0.9536, 0.25, 0.6393], ["Bi", "2e", 0.5582, 0.25, 0.3082], ["Bi", "2e", 0.7959, 0.25, 0.0151]], "relaxed_in": "r²SCAN", "starting_structure": "a calculated one from the Alexandria database"}, "values": {"sites": {"Pt1": {"Vzz_1e21_V_per_m2": -17.7, "asymmetry": 0.16}, "Pt2": {"Vzz_1e21_V_per_m2": -16.8, "asymmetry": 0.6}, "In": {"Vzz_1e21_V_per_m2": 12.8, "asymmetry": 0.16, "isotope": "115In", "quadrupole_coupling_size_MHz": 239, "highest_NQR_line_MHz": 39.8}, "Bi1": {"Vzz_1e21_V_per_m2": -13.0, "asymmetry": 0.73, "Vzz_axis": "at 51° to its shortest bond (to Pt)", "isotope": "209Bi", "quadrupole_coupling_size_MHz": 133, "highest_NQR_line_MHz": 21.1}, "Bi2": {"Vzz_1e21_V_per_m2": -32.1, "asymmetry": 0.31, "Vzz_axis": "at 28° to its shortest bond (to Pt)", "isotope": "209Bi", "quadrupole_coupling_size_MHz": 328, "highest_NQR_line_MHz": 54.2}}}, "ground_state": {"method": "r²SCAN", "program": "dft", "energy_above_hull_meV_per_atom": 69, "magnetic_order": "none"}, "notes_on_the_results": {"notes": ["The gradients are for atoms at rest. Vzz is the tensor's principal value of largest size. A coupling is the size of eQVzz/h, for the isotope's tabulated quadrupole moment Q (Stone, IAEA, INDC(NDS)-0833, 2021, and for Bi arXiv:2503.19488). A site's number counts its element's sites in the structure's order.", "By Löwdin's projections in the DFT code, Bi1's p orbital along the axis of Vzz holds 1.06 electrons, and the two across it 1.02 each on average; Bi2's p orbital along the axis of Vzz holds 1.10 electrons, and the two across it 0.98 each on average. These counts move charge from anions to cations, so they compare only between sites with like neighbours, and to about 0.03 electron. In our tests an imbalance of under 0.2 electron followed the gradient poorly.", "The gradient at Pt1 and Pt2 is what is left of large parts that cancel.", "At Pt1, Pt2 and In, a coarser mesh of k-points may change the gradient by up to a quarter, or by 0.04 × 10²¹ V/m² where it is small.", "We haven't compared a gradient at Pt1 and Pt2 with measurement, so the known error doesn't cover it.", "The remaining notes are on the crystal's structure and ground state.", "The crystal's relaxation moved far from the starting structure."]}, "run_times": {"this_property": ["r²SCAN single point with electric field gradients (10 atoms, 1,560 k-points): 39 s on 16 vCPUs (Intel Xeon).", "r²SCAN single point with electric field gradients on a coarser k-mesh as a check (10 atoms, 792 k-points): 2.8 min on 4 vCPUs (Intel Xeon).", "r²SCAN single point (10 atoms, 336 k-points): 31 s on 16 vCPUs (Intel Xeon).", "Together these used 30 vCPU-minutes."]}}